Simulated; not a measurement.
{"step": "Ru(C6H6)(chd)* → Ru(cyclo[CH2CHCHCHCHCH])(C6H6)* + H*", "covered_by": "NH*, 10 in the cell, or 5.9 a nm²", "abbreviations": {"chd": "1,3-cyclohexadiene, C6H8", "C6H6": "benzene, C6H6"}, "face": "Ru(10-15)", "about": "Part of a network of reactions for the thermal atomic layer deposition of Ru on itself. The slab was cut from the crystal at rev-vdW-DF2's lattice (a = 2.711, c = 4.276 Å), and is 7.2 Å thick, with its lowest 50% of atoms held. It has narrow (0001) terraces, between steps of both close-packed sorts. In rev-vdW-DF2's tests of this slab with Cl, CO and an adatom, a finer k-mesh than the energies' moved an energy of adsorption by up to 0.01 eV (0.6%), a wider cell (where the site was the same) by 0.01 eV (0.6%), and more held layers by 0.13 eV (7.0%), where the percentages are of those energies' mean size.", "method": "Plane-wave PAW DFT in our DFT code. rev-vdW-DF2 made the structures and vibrations, from starts that learned potentials proposed, and r²SCAN+rVV10, optB88-vdW and RPBE are single points on those structures. optB88-vdW is close kin to rev-vdW-DF2, so their agreement shows little. RPBE has no dispersion, so it binds large fragments too weakly, to the slab and to each other. A star marks what is adsorbed. Energies are electronic, with no zero-point energy unless they say so. PET-MAD ran with D3 dispersion. The slab is Ru100, with its lowest 50 atoms held, in a cell of 1.69 nm² by 25 Å, with a dipole correction. Its k-mesh is 2×2 shifted for structures and 2×2 shifted for energies, which are extrapolated from a Gaussian smearing of 0.2 eV. Each energy had a search for lower electronic states. rev-vdW-DF2's also tested for a magnet, and the other methods have spin only where it found one. In a bond or a structure the slab's atoms are marked (s) and the layer's (l), and z is from the slab's highest atom under the layer alone. Atoms count as bonded within 1.22 times the sum of their covalent radii plus 0.1 Å, and hollows of different stacking aren't told apart. Wavenumbers are with the slab held still, so by the reduced mass the stretch of a bond to one of its atoms is too low, by up to about half where that atom is much the lighter. The layer is held still too, so the stretch of a heavy atom's bond to one of its light atoms can be several times too low. The layer's copies are spectators, and whatever the equation names is added to them. Every structure has that same count, which stay whole on the slab but are arranged anew, and its energy is taken against the layer alone, as its own search arranged it, which needn't be the lowest way. What is added can squeeze the spectators into the rest of a small cell, which can cost more than on a wide face at this coverage. Only a metal atom that is added, bare or in a complex, may bond to spectators, and not if one of its ligands is their like. Any other bond to one counts as another species, and so as another step. Whether such a layer would form, or last at a process's temperature, isn't tested here. Each reactant and product is at its lowest found, in a cell of its own with the whole layer. But Ru(C6H6)(chd)* was sought by landing the free molecule, so a lower form may lie behind a barrier. A path may pass through such a form, and the values still count from the given one.", "the_layer_alone_in_rev-vdW-DF2": {"copies_by_their_bonds": {"N to 3 Ru": 8, "N to 4 Ru": 2}}, "search": "The learned potential PET-MAD began 18 scans and 40 guesses with the bonds half made, tried tops in 96 further arrangements of the spectators, and refined the lowest. Another search began from a low pose of Ru(C6H6)(chd)* that DFT had relaxed, and DFT also tried pulling that apart. DFT tried only the lowest few paths, and a lower one may exist. Moves between sites, of the spectators too, are taken to be faster than the step.", "known_errors": ["Against 15 barriers of small molecules on Ru, Rh, Ir and NiAl, derived from measurements (three are those of functionals that match molecular beams, one of them RPBE), the mean absolute error was 0.41 eV (46% of the mean size) in rev-vdW-DF2, 0.50 (55%) in r²SCAN+rVV10, 0.35 (39%) in optB88-vdW and 0.16 (18%) in RPBE. On average rev-vdW-DF2 put the 7 from the gas 0.56 eV (77%) too low, the 5 splittings on the surface 0.29 eV (31%) too low and the 3 recombinations 0.28 eV (22%) too high. In rev-vdW-DF2, 29 differences between them of over 0.2 eV (0.87 on average) were 58% off, and 86% had the right sign. So rev-vdW-DF2 missed our pass mark (0.2 eV and 25%, with differences under 50% off and 85% right in sign). RPBE met it. Trends between faces are barely tested. No measured case had a halogen, a precursor or a large ligand, or was on Mo or a silicide.", "In all 26 whole reactions that were checked against tabulated enthalpies (of metal halides, carbonyls and RuO₄), all four methods put the way from the gaseous precursor to the film too far uphill, by a mean 1.6 to 1.9 eV a molecule (47% to 57% of the mean size). Their spread doesn't show this error, and how it's shared among the steps is unknown.", "That check is of clean faces. Among spectators only two values were checked, water's binding among O on Ru and CO's barrier to burning among O on Rh (with 0.44 of a layer, against the measured 0.5), and the mean absolute error was 0.18 eV (20% of the mean size) in rev-vdW-DF2, 0.33 (37%) in r²SCAN+rVV10, 0.18 (21%) in optB88-vdW and 0.27 (30%) in RPBE. These are too few for a pass.", "A lower arrangement may exist. A fragment that is no step's reactant has seldom had such a start.", "Of 161 random states and tops on covered faces, a search twice as long from another seed found one lower by over 0.1 eV for 29 (18%), by 1.12 eV at most, and only a higher one for 25. It found one for 1 of the 2 that had none.", "In 14 random cases with no spin in the narrower cells, VASP's r²SCAN+rVV10 gave the saddles' heights over their two ends within 0.008 eV of this program's on average (1.0% of their mean size), and 0.04 eV at worst."], "outcome": "The top is a saddle that was converged on DFT's forces, with a negative curvature along its mode. DFT relaxations from its two sides gave the structures before and after it. Those could stop at 0.05 eV/Å, so either may be a shelf and no true minimum. It's the highest point of a path of several stages, not all of which DFT followed. The reactants are still whole on both sides of this saddle, so it only changes how they're bound. A further search went on from there towards the products, and its top lies 1.19 eV lower in rev-vdW-DF2.", "top_above_the_reactants_eV": {"covered": {"rev-vdW-DF2": 0.94, "r²SCAN+rVV10": 0.89, "optB88-vdW": 1.07, "RPBE": 1.34, "range": "0.45 eV, 42% of their mean size (0.18 eV without RPBE)"}, "clean": {"rev-vdW-DF2": 0.42, "r²SCAN+rVV10": 0.41, "optB88-vdW": 0.45, "RPBE": 0.61}}, "top_above_the_free_molecule_eV": {"covered": {"rev-vdW-DF2": -1.15, "r²SCAN+rVV10": -1.55, "optB88-vdW": -1.04, "RPBE": 1.97, "range": "3.52 eV, 247% of their mean size (0.51 eV without RPBE)", "signs": "differ, but only by RPBE's"}, "clean": {"rev-vdW-DF2": -3.66, "r²SCAN+rVV10": -4.27, "optB88-vdW": -3.34, "RPBE": -0.41}}, "rise_of_the_top_from_the_clean_face_eV": {"rev-vdW-DF2": 2.51, "r²SCAN+rVV10": 2.72, "optB88-vdW": 2.29, "RPBE": 2.38, "range": "0.43 eV, 17% of their mean size (0.43 eV without RPBE)", "signs": "agree"}, "entrance": "PET-MAD pressed the molecule through the layer onto the slab and lifted it off in several ways, and DFT relaxed only the highest point of the lowest one or two, with the height of its centre held and springs that keep its bonds from stretching far, which can raise it. A point whose layer then moved by over 0.8 Å is passed over, so the easiest way in may be lower. It lay 4.3 Å from the slab, and at -0.29 eV against the free molecule in rev-vdW-DF2. So no clear barrier over the gas was seen, but the potential may hide one further in.", "rates": {"about": "By transition-state theory, at kT/h over the highest in free energy of the top and the two sides, with no tunnelling, diffusion or count of equivalent paths. Where two fragments meet, a constant is per site, and is to be multiplied by both coverages. The adsorbate's atoms vibrate harmonically on a rigid slab, with imaginary modes and those under 50 cm⁻¹ raised to that, which understates the entropy of what is loosely bound. They leave out the layer's own vibrations and the entropy of its arrangements. The products apart have no energy here, so no rise to them is counted.", "°C": [200, 300, 400], "forward": {"rev-vdW-DF2_zero_point_change_to_the_top_eV": -0.07, "rev-vdW-DF2_prefactor_over_the_top_at_300_°C_per_s": "2.4e+12", "log10_rate_constant_per_s": {"rev-vdW-DF2": [3.2, 4.8, 5.9], "r²SCAN+rVV10": [3.7, 5.2, 6.3], "optB88-vdW": [1.7, 3.6, 4.9], "RPBE": [-1.1, 1.3, 2.9], "range": [4.8, 3.9, 3.4], "range_without_RPBE": [2.0, 1.6, 1.4]}}, "from_the_gas": {"about": "Of an ideal gas that is trapped at every collision, and then either leaves or takes this step, on 15 sites a nm². It assumes a free way to where the path begins, which may be a ready hole in the layer, so the real chance may be orders of magnitude lower.", "collisions_per_site_and_s_at_10_Pa": [5000.0, 4600.0, 4200.0], "log10_chance_per_collision_if_the_way_in_is_free": {"rev-vdW-DF2": [0.0, 0.0, 0.0], "r²SCAN+rVV10": [0.0, 0.0, 0.0], "optB88-vdW": [0.0, 0.0, 0.0], "RPBE": [-27.2, -23.5, -21.0], "range": [27.2, 23.5, 21.0], "range_without_RPBE": [0.0, 0.0, 0.0]}}}, "in_rev-vdW-DF2": {"apart": {"Ru(C6H6)(chd)*": "Ru to 4 Ru; C to 1 Ru (×4)"}, "along_the_path": {"before": {"eV_against_the_top_on_the_structures_mesh": -0.29, "parting_C11–H12_Å": 1.11, "bonded": "Ru to 5 Ru; C to 1 Ru (×7)"}, "top": {"eV_against_the_top_on_the_structures_mesh": 0.0, "parting_C11–H12_Å": 1.11, "bonded": "Ru to 5 Ru; C to 1 Ru (×7); H to 1 Ru (×2)"}, "after": {"eV_against_the_top_on_the_structures_mesh": -0.86, "parting_C11–H12_Å": 1.11, "bonded": "Ru to 5 Ru; C to 2 Ru; C to 1 Ru (×7)"}}, "at_the_top": {"bonds_to_the_slab_Å": {"Ru1–Ru(s)": [2.6, 2.64, 2.75, 2.87, 2.92], "C2–Ru(s)": [2.33], "H3–Ru(s)": [2.0], "C4–Ru(s)": [2.38], "H5–Ru(s)": [2.01], "C16–Ru(s)": [2.17], "C18–Ru(s)": [2.24], "C20–Ru(s)": [2.31], "C22–Ru(s)": [2.14], "C24–Ru(s)": [2.31]}, "own_bonds_Å": {"Ru1–C2": 2.18, "C2–C4": 1.46, "C4–C6": 1.38, "C6–C8": 1.5, "C8–C11": 1.53, "Ru1–C14": 2.25, "C2–C14": 1.42, "C11–C14": 1.52, "C16–C18": 1.43, "C18–C20": 1.45, "C20–C22": 1.42, "C22–C24": 1.43, "Ru1–C26": 2.15, "C16–C26": 1.48, "C24–C26": 1.5}, "bader_charge_e": -0.57, "bader_charges_e": {"Ru1": 0.28, "C2": -0.2, "C4": -0.15, "C6": -0.07, "C8": 0.05, "C11": 0.05, "C14": -0.09, "C16": -0.1, "C18": -0.11, "C20": -0.11, "C22": -0.11, "C24": -0.11, "C26": -0.1}, "work_function_eV": {"the_layer_alone": 3.76, "with_it": 3.42}, "wavenumbers_cm-1": "91i 69 95 106 120 131 136 151 191 209 228 262 270 292 326 339 356 451 502 513 533 533 551 582 609 714 752 776 798 822 836 844 858 863 867 893 906 917 933 950 964 985 990 1010 1026 1045 1079 1089 1098 1124 1128 1148 1206 1243 1246 1277 1278 1315 1344 1354 1359 1394 1402 1415 1430 1441 1506 2551 2582 2886 2895 2916 2932 2961 2998 3006 3022 3030 3032 3051 3053", "to_the_nearest_spectators_Å": ["C20–H(l) 2.24", "C18–N(l) 2.95", "Ru1–H(l) 2.96"], "structure_Å": "Ru1 0.00 0.00 0.94; C2 1.46 1.14 2.08; H3 2.02 2.09 1.79; C4 2.23 -0.08 2.23; H5 3.28 -0.14 1.80; C6 1.82 -1.11 3.06; H7 2.38 -2.05 3.04; C8 0.72 -0.95 4.06; H9 1.08 -1.29 5.05; H10 -0.12 -1.63 3.82; C11 0.23 0.50 4.16; H12 0.89 1.07 4.83; H13 -0.77 0.54 4.62; C14 0.24 1.21 2.81; H15 -0.32 2.15 2.76; C16 -2.44 -1.56 1.86; H17 -1.82 -2.37 2.27; C18 -3.86 -1.73 1.92; H19 -4.28 -2.69 2.25; C20 -4.72 -0.57 2.00; H21 -5.77 -0.72 2.29; C22 -4.20 0.76 2.04; H23 -4.81 1.60 2.39; C24 -2.85 0.90 1.61; H25 -2.44 1.92 1.62; C26 -1.88 -0.19 1.97; H27 -1.64 -0.05 3.04; Ru(s) 0.69 0.04 -1.72; Ru(s) -0.62 -2.12 -0.97; Ru(s) -1.82 0.21 -0.96; Ru(s) 2.65 -0.42 -0.08; Ru(s) 1.35 1.97 -0.10; Ru(s) -3.09 -2.03 -0.16; Ru(s) -4.37 0.42 -0.06; H(l) -5.89 -2.02 0.77; N(l) -3.82 -3.99 0.03; H(l) 1.37 -2.62 0.90"}}, "notes": ["On the clean face, the reactants are still whole on both sides of the saddle, so it only changes how they're bound.", "In RPBE the reactant lies above the free molecule at this structure, so barriers and rates from that state mean little there."], "doubts": ["Some of these results are doubtful; see the notes after them."], "notes_on_the_results": {"doubts": ["Ru(C6H6)(chd)* on the clean face has a ring that lies on the slab, and holds its Ru by only one carbon, so it's well on the way to splitting.", "In rev-vdW-DF2 2 of 4 starts of Ru(C6H6)(chd)* on the clean face didn't stay as they were. The lowest of those became Ru(chd)* + C6H6*, 0.92 eV below the given state, which may be short-lived."]}, "run_times": ["a search for a fragment's layers with the learned potential PET-MAD (170 atoms): 4,888 s on 16 vCPUs (AMD EPYC).", "anneals by molecular dynamics, and relaxations with a learned potential, and not DFT (120 atoms): 128 s on one shared H100.", "relaxations with a learned potential, and not DFT (120 atoms): 1 s on one shared H100.", "rev-vdW-DF2 relaxation of a slab in our DFT code, 5 runs (120 atoms): 202 to 548 s each on 16 vCPUs (AMD EPYC, Intel Xeon).", "rev-vdW-DF2 single point on a slab in our DFT code, with a search for lower electronic states, 4 runs (120 to 147 atoms): 63 to 985 s each on 16 vCPUs (AMD EPYC, Intel Xeon).", "a search for a fragment's poses with the learned potential PET-MAD (127 atoms): 1,795 s on 16 vCPUs (AMD EPYC).", "a search for a step's saddles with the learned potential PET-MAD, 4 runs (127 to 147 atoms): 2,186 to 3,993 s each on 16 vCPUs (AMD EPYC, Intel Xeon).", "a search for a fragment's poses among spectators with the learned potential PET-MAD (147 atoms): 2,023 s on 16 vCPUs (Intel Xeon).", "rev-vdW-DF2 search for a saddle and its ends in our DFT code, with the learned potential PET-MAD choosing the steps, 4 runs (147 atoms): 3,446 to 9,405 s each on 16 vCPUs (Intel Xeon).", "r²SCAN+rVV10 single point on a slab in our DFT code, with a search for lower electronic states, 2 runs (120 to 147 atoms): 257 to 422 s each on 16 vCPUs (AMD EPYC).", "optB88-vdW single point on a slab in our DFT code, with a search for lower electronic states, 2 runs (120 to 147 atoms): 94 to 273 s each on 16 vCPUs (AMD EPYC, Intel Xeon).", "RPBE single point on a slab in our DFT code, with a search for lower electronic states, 2 runs (120 to 147 atoms): 59 to 92 s each on 16 vCPUs (AMD EPYC, Intel Xeon).", "rev-vdW-DF2 force constants of an adsorbate by finite differences in our DFT code, 5 runs (147 atoms): 1,390 to 2,469 s each on 16 vCPUs (AMD EPYC, Intel Xeon)."]}